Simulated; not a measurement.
{"formula": "NiFe2(PO4)2", "space_group": "P2_1/c", "property": "shifts of the vibrations at Γ with pressure", "method": {"name": "harmonic modes at Γ, from force constants by displacements in r²SCAN+U, in cells with 2% less and more volume, with the shape and atoms relaxed, in the same magnetic order", "program": "The DFT code, with our own scripts for the modes and their slopes", "known_error": "We haven't tested a magnet's slopes against measurement, but in 14 insulators without moments, half of 62 measured slopes, all under 10 cm⁻¹ per GPa, were met within 0.4."}, "notes": ["A Grüneisen parameter is −d ln ν/d ln V, and a slope is that times the frequency over the bulk modulus, both at zero pressure and 0 K.", "In our tests, two codes' Grüneisen parameters differed by up to 0.15 for lines above 170 cm⁻¹, and mostly by up to 0.4 for those from 90 to 150, and none under 90 was compared. For a line near 90 cm⁻¹ that pressure softens fast, they were −5.9 and −4.4.", "Polar modes are taken at their transverse frequencies.", "The magnetic order lowers the symmetry, and so splits some lines. Their means are given.", "The cell's angles change too, so the axes' changes needn't add up to the volume's.", "The remaining notes are on the crystal's structure and ground state.", "In our tests on oxides, the gap in r²SCAN with a U missed measured ones by 0.5 eV on average, and was about as often too wide as too narrow.", "r²SCAN+U can choose the wrong magnetic order, or give one to a crystal that really has none."], "caution": "The crystal's structure or ground state is in some doubt; see the notes after the results.", "values": {"highest_mode_slope_cm-1_per_GPa": 4.1, "highest_mode_gruneisen_parameter": 0.35, "least_gruneisen_parameter_of_modes_from_50_cm-1": 0.1, "modes": [{"frequency_cm-1": 84, "symmetry": "Au", "allowed_in": "infrared", "gruneisen_parameter": 1.1, "slope_cm-1_per_GPa": 0.9, "kinetic_energy_and_motion": "O 37%, Ni 25%, P 21%; shifts PO₄ groups"}, {"frequency_cm-1": 106, "symmetry": "Bg", "allowed_in": "Raman", "gruneisen_parameter": 0.4, "slope_cm-1_per_GPa": 0.4, "kinetic_energy_and_motion": "Fe 54%, O 34%"}, {"frequency_cm-1": 109, "symmetry": "Ag", "allowed_in": "Raman", "gruneisen_parameter": 1.2, "slope_cm-1_per_GPa": 1.3, "kinetic_energy_and_motion": "O 49%, Fe 35%, P 16%"}, {"frequency_cm-1": 119, "symmetry": "Ag", "allowed_in": "Raman", "gruneisen_parameter": 3.0, "slope_cm-1_per_GPa": 3.6, "kinetic_energy_and_motion": "Fe 61%, O 30%"}, {"frequency_cm-1": 123, "symmetry": "Bu", "allowed_in": "infrared", "gruneisen_parameter": 1.2, "slope_cm-1_per_GPa": 1.6, "kinetic_energy_and_motion": "O 39%, Ni 39%, P 22%; shifts PO₄ groups"}, {"frequency_cm-1": 148, "symmetry": "Bg", "allowed_in": "Raman", "gruneisen_parameter": 0.4, "slope_cm-1_per_GPa": 0.7, "kinetic_energy_and_motion": "Fe 69%, O 24%"}, {"frequency_cm-1": 155, "symmetry": "Au", "allowed_in": "infrared", "gruneisen_parameter": 1.4, "slope_cm-1_per_GPa": 2.2, "kinetic_energy_and_motion": "Ni 39%, Fe 37%, O 21%"}, {"frequency_cm-1": 158, "symmetry": "Bu", "allowed_in": "infrared", "gruneisen_parameter": 0.1, "slope_cm-1_per_GPa": 0.2, "kinetic_energy_and_motion": "Ni 50%, O 27%, Fe 22%"}, {"frequency_cm-1": 159, "symmetry": "Au", "allowed_in": "infrared", "gruneisen_parameter": 0.7, "slope_cm-1_per_GPa": 1.2, "kinetic_energy_and_motion": "Ni 51%, Fe 27%, O 19%"}, {"frequency_cm-1": 168, "symmetry": "Ag", "allowed_in": "Raman", "gruneisen_parameter": 0.3, "slope_cm-1_per_GPa": 0.5, "kinetic_energy_and_motion": "Fe 71%, O 18%"}, {"frequency_cm-1": 170, "symmetry": "Bg", "allowed_in": "Raman", "gruneisen_parameter": 1.19, "slope_cm-1_per_GPa": 2.1, "kinetic_energy_and_motion": "O 50%, Fe 31%, P 19%"}, {"frequency_cm-1": 175, "symmetry": "Au", "allowed_in": "infrared", "gruneisen_parameter": 1.12, "slope_cm-1_per_GPa": 2.0, "kinetic_energy_and_motion": "Fe 45%, O 31%"}, {"frequency_cm-1": 179, "symmetry": "Bu", "allowed_in": "infrared", "gruneisen_parameter": 1.67, "slope_cm-1_per_GPa": 3.1, "kinetic_energy_and_motion": "Fe 94%"}, {"frequency_cm-1": 189, "symmetry": "Bg", "allowed_in": "Raman", "gruneisen_parameter": 0.78, "slope_cm-1_per_GPa": 1.5, "kinetic_energy_and_motion": "O 75%, Fe 19%; turns PO₄ groups"}, {"frequency_cm-1": 190, "symmetry": "Ag", "allowed_in": "Raman", "gruneisen_parameter": 0.92, "slope_cm-1_per_GPa": 1.8, "kinetic_energy_and_motion": "O 55%, Fe 42%"}, {"frequency_cm-1": 199, "symmetry": "Au", "allowed_in": "infrared", "gruneisen_parameter": 1.2, "slope_cm-1_per_GPa": 2.5, "kinetic_energy_and_motion": "Ni 36%, Fe 35%, O 24%"}, {"frequency_cm-1": 211, "symmetry": "Bu", "allowed_in": "infrared", "gruneisen_parameter": 0.35, "slope_cm-1_per_GPa": 0.8, "kinetic_energy_and_motion": "Ni 38%, Fe 30%, O 27%"}, {"frequency_cm-1": 217, "symmetry": "Au", "allowed_in": "infrared", "gruneisen_parameter": 0.5, "slope_cm-1_per_GPa": 1.1, "kinetic_energy_and_motion": "O 52%, Fe 40%"}, {"frequency_cm-1": 218, "symmetry": "Ag", "allowed_in": "Raman", "gruneisen_parameter": 1.19, "slope_cm-1_per_GPa": 2.7, "kinetic_energy_and_motion": "O 70%, P 16%"}, {"frequency_cm-1": 238, "symmetry": "Bg", "allowed_in": "Raman", "gruneisen_parameter": 1.02, "slope_cm-1_per_GPa": 2.5, "kinetic_energy_and_motion": "O 41%, Fe 41%, P 18%"}, {"frequency_cm-1": 239, "symmetry": "Ag", "allowed_in": "Raman", "gruneisen_parameter": 1.44, "slope_cm-1_per_GPa": 3.5, "kinetic_energy_and_motion": "O 61%, Fe 21%, P 18%"}, {"frequency_cm-1": 241, "symmetry": "Bu", "allowed_in": "infrared", "gruneisen_parameter": 0.9, "slope_cm-1_per_GPa": 2.2, "kinetic_energy_and_motion": "O 41%, Ni 34%, Fe 18%"}, {"frequency_cm-1": 250, "symmetry": "Bu", "allowed_in": "infrared", "gruneisen_parameter": 0.75, "slope_cm-1_per_GPa": 1.9, "kinetic_energy_and_motion": "O 62%, Fe 24%"}, {"frequency_cm-1": 255, "symmetry": "Au", "allowed_in": "infrared", "gruneisen_parameter": 0.73, "slope_cm-1_per_GPa": 1.9, "kinetic_energy_and_motion": "O 65%, Ni 16%"}, {"frequency_cm-1": 256, "symmetry": "Bg", "allowed_in": "Raman", "gruneisen_parameter": 0.62, "slope_cm-1_per_GPa": 1.6, "kinetic_energy_and_motion": "O 64%, Fe 24%"}, {"frequency_cm-1": 261, "symmetry": "Bu", "allowed_in": "infrared", "gruneisen_parameter": 1.97, "slope_cm-1_per_GPa": 5.3, "kinetic_energy_and_motion": "O 41%, Fe 27%, Ni 21%; stretches Fe–O"}, {"frequency_cm-1": 274, "symmetry": "Au", "allowed_in": "infrared", "gruneisen_parameter": 1.39, "slope_cm-1_per_GPa": 3.9, "kinetic_energy_and_motion": "O 46%, Ni 30%"}, {"frequency_cm-1": 276, "symmetry": "Ag", "allowed_in": "Raman", "gruneisen_parameter": 1.91, "slope_cm-1_per_GPa": 5.4, "kinetic_energy_and_motion": "O 79%"}, {"frequency_cm-1": 296, "symmetry": "Bg", "allowed_in": "Raman", "gruneisen_parameter": 1.45, "slope_cm-1_per_GPa": 4.5, "kinetic_energy_and_motion": "O 57%, Fe 22%, P 21%; shifts PO₄ groups"}, {"frequency_cm-1": 297, "symmetry": "Ag", "allowed_in": "Raman", "gruneisen_parameter": 1.05, "slope_cm-1_per_GPa": 3.2, "kinetic_energy_and_motion": "O 82%; turns PO₄ groups"}, {"frequency_cm-1": 300, "symmetry": "Au", "allowed_in": "infrared", "gruneisen_parameter": 1.97, "slope_cm-1_per_GPa": 6.1, "kinetic_energy_and_motion": "O 72%, Fe 24%; turns PO₄ groups"}, {"frequency_cm-1": 306, "symmetry": "Ag", "allowed_in": "Raman", "gruneisen_parameter": 1.51, "slope_cm-1_per_GPa": 4.8, "kinetic_energy_and_motion": "O 53%, Fe 30%, P 17%; stretches Fe–O"}, {"frequency_cm-1": 320, "symmetry": "Bg", "allowed_in": "Raman", "gruneisen_parameter": 1.5, "slope_cm-1_per_GPa": 5.0, "kinetic_energy_and_motion": "O 73%, Fe 16%; turns PO₄ groups"}, {"frequency_cm-1": 325, "symmetry": "Au", "allowed_in": "infrared", "gruneisen_parameter": 1.86, "slope_cm-1_per_GPa": 6.2, "kinetic_energy_and_motion": "O 76%; turns PO₄ groups"}, {"frequency_cm-1": 326, "symmetry": "Bu", "allowed_in": "infrared", "gruneisen_parameter": 1.31, "slope_cm-1_per_GPa": 4.4, "kinetic_energy_and_motion": "O 46%, Ni 46%; stretches Ni–O"}, {"frequency_cm-1": 335, "symmetry": "Bu", "allowed_in": "infrared", "gruneisen_parameter": 1.71, "slope_cm-1_per_GPa": 5.9, "kinetic_energy_and_motion": "O 84%; turns PO₄ groups"}, {"frequency_cm-1": 342, "symmetry": "Au", "allowed_in": "infrared", "gruneisen_parameter": 1.4, "slope_cm-1_per_GPa": 4.9, "kinetic_energy_and_motion": "Ni 55%, O 27%; stretches Ni–O"}, {"frequency_cm-1": 345, "symmetry": "Bg", "allowed_in": "Raman", "gruneisen_parameter": 1.28, "slope_cm-1_per_GPa": 4.5, "kinetic_energy_and_motion": "O 76%, Fe 16%; stretches Fe–O"}, {"frequency_cm-1": 359, "symmetry": "Bu", "allowed_in": "infrared", "gruneisen_parameter": 1.6, "slope_cm-1_per_GPa": 5.9, "kinetic_energy_and_motion": "O 73%, Fe 15%; turns PO₄ groups"}, {"frequency_cm-1": 398, "symmetry": "Ag", "allowed_in": "Raman", "gruneisen_parameter": 0.8, "slope_cm-1_per_GPa": 3.3, "kinetic_energy_and_motion": "O 94%; bends PO₄ groups"}, {"frequency_cm-1": 403, "symmetry": "Bg", "allowed_in": "Raman", "gruneisen_parameter": 1.0, "slope_cm-1_per_GPa": 4.2, "kinetic_energy_and_motion": "O 96%; bends PO₄ groups"}, {"frequency_cm-1": 436, "symmetry": "Au", "allowed_in": "infrared", "gruneisen_parameter": 0.59, "slope_cm-1_per_GPa": 2.7, "kinetic_energy_and_motion": "O 94%; bends PO₄ groups"}, {"frequency_cm-1": 447, "symmetry": "Bu", "allowed_in": "infrared", "gruneisen_parameter": 0.75, "slope_cm-1_per_GPa": 3.5, "kinetic_energy_and_motion": "O 94%; bends PO₄ groups"}, {"frequency_cm-1": 468, "symmetry": "Ag", "allowed_in": "Raman", "gruneisen_parameter": 0.68, "slope_cm-1_per_GPa": 3.3, "kinetic_energy_and_motion": "O 98%; bends PO₄ groups"}, {"frequency_cm-1": 489, "symmetry": "Bg", "allowed_in": "Raman", "gruneisen_parameter": 0.65, "slope_cm-1_per_GPa": 3.3, "kinetic_energy_and_motion": "O 96%; bends PO₄ groups"}, {"frequency_cm-1": 501, "symmetry": "Au", "allowed_in": "infrared", "gruneisen_parameter": 0.79, "slope_cm-1_per_GPa": 4.1, "kinetic_energy_and_motion": "O 93%; bends PO₄ groups"}, {"frequency_cm-1": 509, "symmetry": "Bu", "allowed_in": "infrared", "gruneisen_parameter": 0.45, "slope_cm-1_per_GPa": 2.4, "kinetic_energy_and_motion": "O 84%; bends PO₄ groups"}, {"frequency_cm-1": 518, "symmetry": "Au", "allowed_in": "infrared", "gruneisen_parameter": 0.1, "slope_cm-1_per_GPa": 0.5, "kinetic_energy_and_motion": "O 79%, P 19%; bends PO₄ groups"}, {"frequency_cm-1": 524, "symmetry": "Bu", "allowed_in": "infrared", "gruneisen_parameter": 0.36, "slope_cm-1_per_GPa": 1.9, "kinetic_energy_and_motion": "O 88%; bends PO₄ groups"}, {"frequency_cm-1": 543, "symmetry": "Ag", "allowed_in": "Raman", "gruneisen_parameter": 0.14, "slope_cm-1_per_GPa": 0.8, "kinetic_energy_and_motion": "O 80%, P 19%; bends PO₄ groups"}, {"frequency_cm-1": 551, "symmetry": "Bg", "allowed_in": "Raman", "gruneisen_parameter": 0.17, "slope_cm-1_per_GPa": 1.0, "kinetic_energy_and_motion": "O 80%, P 19%; bends PO₄ groups"}, {"frequency_cm-1": 571, "symmetry": "Bu", "allowed_in": "infrared", "gruneisen_parameter": 0.28, "slope_cm-1_per_GPa": 1.7, "kinetic_energy_and_motion": "O 72%, P 27%; bends PO₄ groups"}, {"frequency_cm-1": 580, "symmetry": "Au", "allowed_in": "infrared", "gruneisen_parameter": 0.28, "slope_cm-1_per_GPa": 1.7, "kinetic_energy_and_motion": "O 81%, P 17%; bends PO₄ groups"}, {"frequency_cm-1": 596, "symmetry": "Ag", "allowed_in": "Raman", "gruneisen_parameter": 0.3, "slope_cm-1_per_GPa": 1.8, "kinetic_energy_and_motion": "O 81%, P 19%; bends PO₄ groups"}, {"frequency_cm-1": 604, "symmetry": "Au", "allowed_in": "infrared", "gruneisen_parameter": 0.37, "slope_cm-1_per_GPa": 2.3, "kinetic_energy_and_motion": "O 73%, P 26%; bends PO₄ groups"}, {"frequency_cm-1": 613, "symmetry": "Bg", "allowed_in": "Raman", "gruneisen_parameter": 0.29, "slope_cm-1_per_GPa": 1.8, "kinetic_energy_and_motion": "O 82%, P 16%; bends PO₄ groups"}, {"frequency_cm-1": 622, "symmetry": "Bu", "allowed_in": "infrared", "gruneisen_parameter": 0.38, "slope_cm-1_per_GPa": 2.4, "kinetic_energy_and_motion": "O 74%, P 24%; bends PO₄ groups"}, {"frequency_cm-1": 625, "symmetry": "Ag", "allowed_in": "Raman", "gruneisen_parameter": 0.46, "slope_cm-1_per_GPa": 3.0, "kinetic_energy_and_motion": "O 76%, P 23%; bends PO₄ groups"}, {"frequency_cm-1": 634, "symmetry": "Bg", "allowed_in": "Raman", "gruneisen_parameter": 0.49, "slope_cm-1_per_GPa": 3.2, "kinetic_energy_and_motion": "O 77%, P 22%; bends PO₄ groups"}, {"frequency_cm-1": 885, "symmetry": "Bg", "allowed_in": "Raman", "gruneisen_parameter": 0.25, "slope_cm-1_per_GPa": 2.3, "kinetic_energy_and_motion": "O 68%, P 32%; stretches P–O antisymmetrically"}, {"frequency_cm-1": 886, "symmetry": "Bu", "allowed_in": "infrared", "gruneisen_parameter": 0.21, "slope_cm-1_per_GPa": 1.9, "kinetic_energy_and_motion": "O 73%, P 27%; stretches P–O"}, {"frequency_cm-1": 901, "symmetry": "Ag", "allowed_in": "Raman", "gruneisen_parameter": 0.29, "slope_cm-1_per_GPa": 2.6, "kinetic_energy_and_motion": "O 73%, P 27%; stretches P–O"}, {"frequency_cm-1": 902, "symmetry": "Au", "allowed_in": "infrared", "gruneisen_parameter": 0.26, "slope_cm-1_per_GPa": 2.4, "kinetic_energy_and_motion": "O 79%, P 20%; stretches P–O"}, {"frequency_cm-1": 958, "symmetry": "Bg", "allowed_in": "Raman", "gruneisen_parameter": 0.37, "slope_cm-1_per_GPa": 3.7, "kinetic_energy_and_motion": "O 91%; stretches P–O"}, {"frequency_cm-1": 960, "symmetry": "Bu", "allowed_in": "infrared", "gruneisen_parameter": 0.37, "slope_cm-1_per_GPa": 3.6, "kinetic_energy_and_motion": "O 88%; stretches P–O"}, {"frequency_cm-1": 964, "symmetry": "Ag", "allowed_in": "Raman", "gruneisen_parameter": 0.34, "slope_cm-1_per_GPa": 3.4, "kinetic_energy_and_motion": "O 84%, P 16%; stretches P–O"}, {"frequency_cm-1": 974, "symmetry": "Au", "allowed_in": "infrared", "gruneisen_parameter": 0.36, "slope_cm-1_per_GPa": 3.6, "kinetic_energy_and_motion": "O 80%, P 19%; stretches P–O"}, {"frequency_cm-1": 1041, "symmetry": "Bu", "allowed_in": "infrared", "gruneisen_parameter": 0.44, "slope_cm-1_per_GPa": 4.7, "kinetic_energy_and_motion": "O 58%, P 42%; stretches P–O antisymmetrically"}, {"frequency_cm-1": 1049, "symmetry": "Ag", "allowed_in": "Raman", "gruneisen_parameter": 0.37, "slope_cm-1_per_GPa": 4.0, "kinetic_energy_and_motion": "O 58%, P 42%; stretches P–O antisymmetrically"}, {"frequency_cm-1": 1052, "symmetry": "Bg", "allowed_in": "Raman", "gruneisen_parameter": 0.34, "slope_cm-1_per_GPa": 3.7, "kinetic_energy_and_motion": "O 56%, P 44%; stretches P–O antisymmetrically"}, {"frequency_cm-1": 1064, "symmetry": "Au", "allowed_in": "infrared", "gruneisen_parameter": 0.5, "slope_cm-1_per_GPa": 5.5, "kinetic_energy_and_motion": "O 58%, P 42%; stretches P–O antisymmetrically"}, {"frequency_cm-1": 1070, "symmetry": "Bg", "allowed_in": "Raman", "gruneisen_parameter": 0.5, "slope_cm-1_per_GPa": 5.5, "kinetic_energy_and_motion": "O 59%, P 41%; stretches P–O antisymmetrically"}, {"frequency_cm-1": 1072, "symmetry": "Bu", "allowed_in": "infrared", "gruneisen_parameter": 0.47, "slope_cm-1_per_GPa": 5.2, "kinetic_energy_and_motion": "O 57%, P 43%; stretches P–O antisymmetrically"}, {"frequency_cm-1": 1073, "symmetry": "Ag", "allowed_in": "Raman", "gruneisen_parameter": 0.49, "slope_cm-1_per_GPa": 5.5, "kinetic_energy_and_motion": "O 58%, P 42%; stretches P–O antisymmetrically"}, {"frequency_cm-1": 1131, "symmetry": "Au", "allowed_in": "infrared", "gruneisen_parameter": 0.35, "slope_cm-1_per_GPa": 4.1, "kinetic_energy_and_motion": "O 57%, P 43%; stretches P–O antisymmetrically"}], "bulk_modulus_GPa": 97, "percent_change_of_axes_for_1_percent_of_volume": {"a": 0.32, "b": 0.27, "c": 0.4}}, "structure": {"cell": {"a": 6.035, "b": 4.713, "c": 10.406, "beta": 90.81}, "sites": [["Ni", "2a", 0, 0, 0], ["Fe", "4e", 0.2637, 0.0241, 0.718], ["P", "4e", 0.2375, 0.5746, 0.9027], ["O", "4e", 0.0272, 0.7264, 0.8413], ["O", "4e", 0.2202, 0.2485, 0.399], ["O", "4e", 0.2442, 0.6949, 0.0402], ["O", "4e", 0.4289, 0.6829, 0.8204]], "relaxed_in": "r²SCAN+U (U = 2.4 eV on Ni and 2.5 eV on Fe)", "starting_structure": "a calculated one from the Materials Project"}, "ground_state": {"method": "r²SCAN+U", "program": "dft", "energy_above_hull_meV_per_atom": 0, "magnetic_order": "ferrimagnetic", "kind_of_order_is_decided_in_this_method": false}, "notes_on_the_results": {"notes": ["A separate calculation of its harmonic spectrum, by frozen waves, found no imaginary mode at its own wavevectors.", "The remaining notes are on the crystal's structure and ground state.", "The magnetic order is undecided, since the lowest states are too close to rank with confidence."]}, "run_times": {"this_property": ["r²SCAN+U relaxation in a fixed cell, 7 runs (26 atoms, 120 k-points, spin-polarised): from 96 s (2 steps) to 3.9 min (5 steps) on 16 vCPUs (AMD EPYC), summing to 17 min.", "r²SCAN+U finite-difference Γ-point phonons with their ground state, 3 runs (26 atoms, 48 k-points, spin-polarised): 17 to 26 min each on 16 vCPUs, summing to 63 min.", "Together these used 21 vCPU-hours."]}}